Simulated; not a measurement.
{"fragment": "COH", "formula": "CHO", "face": "Al₃Ti(110)", "about": "Part of a network of reactions for the thermal atomic layer deposition of Al3Ti on itself. The slab was cut from the crystal at rev-vdW-DF2's lattice (a = 3.833, c = 8.610 Å), and is 8.1 Å thick, with its lowest 57% of atoms held and Al outermost. In rev-vdW-DF2 it had the lowest surface energy of 23 endings of 9 low-index faces that aren't polar, each in its smallest cell, at chemical potentials midway between those of the film's equilibria with its two neighbouring solids. In rev-vdW-DF2's tests of this slab with Cl, CO and an adatom, a finer k-mesh than the energies' moved an energy of adsorption by up to 0.03 eV (1.9%), a wider cell (where the site was the same) by 0.007 eV (0.5%), and more held layers by 0.07 eV (4.5%), where the percentages are of those energies' mean size.", "method": "Plane-wave PAW DFT. rev-vdW-DF2 made the structures and vibrations, from starts that learned potentials proposed, and r²SCAN+rVV10, optB88-vdW and RPBE are single points on those structures. optB88-vdW is close kin to rev-vdW-DF2, so their agreement shows little, and RPBE has no dispersion, so it binds large fragments too weakly. A star marks what is adsorbed. Each fragment is alone in its cell on a clean face, where a film that grows is crowded and rough. Energies are electronic, with no zero-point energy unless they say so. The slab is Al66Ti18, with its lowest 48 atoms held, in a cell of 1.40 nm² by 25 Å, with a dipole correction. Its k-mesh is 2×2 shifted for structures and 3×3 shifted for energies, which are extrapolated from a Gaussian smearing of 0.2 eV. Each energy had a search for lower electronic states. rev-vdW-DF2's also tested for a magnet, and the other methods have spin only where it found one. Free molecules and solids were relaxed in rev-vdW-DF2 too, in cells and meshes of their own, and each method has one cutoff for them and the slab. Atoms count as bonded within 1.22 times the sum of their covalent radii plus 0.1 Å, and hollows of different stacking aren't told apart. Wavenumbers are with the slab held still, so by the reduced mass the stretch of a bond to one of its atoms is too low, by up to about half where that atom is much the lighter.", "search": "The learned potential PET-MAD relaxed 40 starts, which were made by docking it at random sites. It then tried 16 changes to the lowest. Another learned potential relaxed 96 more starts. DFT relaxed 5 of the proposed structures.", "known_errors": ["Against 9 binding energies of H, O and small molecules on Ru, Rh and Ir, derived from measurements, the mean absolute error was 0.33 eV (29% of the mean size) in rev-vdW-DF2, 0.49 (43%) in r²SCAN+rVV10, 0.33 (29%) in optB88-vdW and 0.29 (25%) in RPBE. In rev-vdW-DF2, all of them were too strong. RPBE's error is mostly that of NH₃ and two alkanes, which it binds too weakly or not at all. In rev-vdW-DF2, 7 differences between them of over 0.2 eV (0.61 on average) were 25% off, and 100% had the right sign. So rev-vdW-DF2 missed our pass mark (0.2 eV and 25%, with differences under 50% off and 85% right in sign). Trends between faces are barely tested. No measured case had a halogen, a precursor or a large ligand, or was on Mo or a compound.", "A random 75 early fragments were searched again, about three times as hard and from another seed. In rev-vdW-DF2 that found a state over 0.1 eV lower (3% of a mean formation energy) in 6 of them, by at most 0.8 eV. The larger ones among them had had about 50 to 65 starts on PET-MAD, where later ones have 112."], "first_starts_that_became_something_else_on_PET-MAD": {"OH* + C*": 1}, "formation_energy_eV": {"reaction": "CH4(g) + H2O(g) → COH* + 2.5 H2(g)", "rev-vdW-DF2": 2.12, "r²SCAN+rVV10": 2.41, "optB88-vdW": 2.05, "RPBE": 2.73, "range": "0.68 eV, 29% of their mean size (0.36 eV without RPBE)", "signs": "agree"}, "in_rev-vdW-DF2": {"bonded": "C to 2 Al and 1 Ti", "bonds_to_the_slab_Å": {"C1–Al(s)": [2.04, 2.04], "C1–Ti(s)": [2.06]}, "own_bonds_Å": {"C1–O2": 1.38, "O2–H3": 0.99}, "bader_charge_e": -1.63, "bader_charges_e": {"C1": -1.08, "O2": -1.06, "H3": 0.52}, "work_function_eV": {"clean": 4.3, "with_it": 4.37}, "d_band_centre_of_the_bonded_atoms_when_clean_eV": 1.23, "largest_move_of_a_slab_atom_Å": 0.18, "wavenumbers_cm-1": "142 170 247 325 384 509 1037 1204 3378", "poses_and_their_eV_above_it_on_the_structures_mesh": [["C to 2 Al and 1 Ti", 0.0], ["C to 2 Al and 1 Ti", 0.1], ["C to 3 Al and 1 Ti; O to 1 Al", 0.13], ["C to 2 Al and 1 Ti; O to 1 Ti", 0.27]], "structure_Å": "C1 0.00 0.00 0.67; O2 0.00 -0.39 2.00; H3 0.00 -1.38 2.01; Ti(s) 0.00 -0.94 -1.16; Al(s) 1.44 1.32 0.07; Al(s) -1.43 1.32 0.07"}, "run_times": ["a search for a fragment's poses with the learned potential PET-MAD (87 atoms): 161 s on 16 vCPUs (AMD EPYC).", "relaxations with a learned potential, and not DFT (87 atoms): 18 s on one shared H100.", "rev-vdW-DF2 relaxation of a slab, 6 runs (84 to 87 atoms): 22 to 298 s each on 16 vCPUs (AMD EPYC, Intel Xeon).", "rev-vdW-DF2 single point on a slab, with a search for lower electronic states, 3 runs (84 to 87 atoms): 16 to 257 s each on 16 vCPUs (AMD EPYC, Intel Xeon).", "r²SCAN+rVV10 single point on a slab, with a search for lower electronic states, 2 runs (84 to 87 atoms): 87 to 128 s each on 16 vCPUs (AMD EPYC).", "optB88-vdW single point on a slab, with a search for lower electronic states, 2 runs (84 to 87 atoms): 23 to 39 s each on 16 vCPUs (AMD EPYC).", "RPBE single point on a slab, with a search for lower electronic states, 2 runs (84 to 87 atoms): 21 to 114 s each on 16 vCPUs (AMD EPYC, Intel Xeon).", "rev-vdW-DF2 force constants of an adsorbate by finite differences in the DFT code (87 atoms): 236 s on 16 vCPUs (AMD EPYC)."]}